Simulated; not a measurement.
{"formula": "CaInF5", "space_group": "C2/c", "property": "point defect", "of": {"defect": "In on Ca's site"}, "method": {"name": "r²SCAN supercell at one k-point, searched from several starting structures in PBEsol, relaxed in VASP, given its energies by single points in our DFT code, corrected for its size, and set against HSE06's band edges", "program": "VASP 6.6.1 for the supercells' structures, with our DFT code for their energies, our DFT code for the band edges and the permittivity, and pydefect 0.10.1 for the correction", "known_error": "This sort of defect wasn't checked systematically, but donors' levels deeper than 0.1 eV were 0.4 eV from measured ones on average, and anion vacancies' 0.6 eV; formation energies were 0.5 eV off for Schottky and Frenkel pairs, nearly all in halides, and a like calculation of neutral oxygen vacancies was 0.8 eV off. All those tests but the oxygen vacancies' had VASP's energies for the supercells, and not our DFT code's. The cells weren't relaxed again in our DFT code, which would usually change the energies only slightly. A capture's relaxation and emission peak are more sensitive to that."}, "notes": ["Charges from +1 to −1 were calculated, in a supercell of 70 atoms whose images lie 10.4 Å apart. There, at one mean-value k-point, away from Γ, VASP relaxed twelve defect structures with PBEsol, and then, with r²SCAN, the best at each charge that the defect held. A relaxation stops, often at its first step in the second functional, once it is predicted to gain under 4 meV more in the first or 8 meV in the second, and that gain is counted. One that runs out of steps may have up to 50 meV left. The size correction (after Kumagai and Oba) uses a static permittivity of 4.7 to 9.2 by axis.", "The remaining notes are on the crystal's structure and ground state.", "The gap of a halide in r²SCAN is typically 25 to 35% too narrow, by our tests."], "caution": "Some of these results are doubtful; see the notes after them.", "structure": {"cell": {"a": 9.325, "b": 6.735, "c": 7.945, "beta": 115.2}, "sites": [["Ca", "4e", 0, 0.4613, 0.25], ["In", "4a", 0, 0, 0], ["F", "4e", 0, 0.1044, 0.25], ["F", "8f", 0.0122, 0.3052, 0.9661], ["F", "8f", 0.2397, 0.025, 0.6255]], "relaxed_in": "r²SCAN", "starting_structure": "a calculated one, made by putting other elements into a structure from the Materials Project or the Crystallography Open Database and relaxing it with the learned potential PET-OMat"}, "values": {"host_band_gap_eV": 7.37, "stable_charges": [1, -1], "transition_levels": [{"charges": "+1/-1", "above_valence_band_eV": 5.75, "below_conduction_band_eV": 1.62}], "formation_energy_with_fermi_level_at_valence_band_top_eV": {"+1": -5.02, "0": 0.93, "-1": 6.48}, "formation_energy_with_fermi_level_in_mid_gap_eV": -1.34, "growth_for_these_energies": {"favours_the_defect": "most", "chemical_potentials_from_elements_at_0_K_eV": {"In": -0.05, "Ca": -5.29}, "in_equilibrium_with": ["the phases into which the crystal would decompose, in its place", "solid CaF₂ from the Materials Project", "solid InF₂ from Alexandria"]}, "opposite_growth": {"chemical_potentials_from_elements_at_0_K_eV": {"In": -7.95, "Ca": -10.55}, "in_equilibrium_with": ["the phases into which the crystal would decompose, in its place", "F₂ gas at 1000 K and 1 bar", "solid CaF₂ from the Materials Project", "solid InF₃ from the Materials Project"], "adds_to_formation_energy_eV": 2.63}, "capture_of_a_carrier": {"charge_before": -1, "captures": "hole", "zero_phonon_line_eV": 5.55, "relaxation_energy_eV": 1.94, "mean_phonon_energy_meV": 38, "huang_rhys_factor": 50.8, "classical_barrier_to_nonradiative_capture_eV": 1.68, "emission_peak_if_radiative_eV": 3.61, "emission_width_at_300_K_eV": 0.81}}, "ground_state": {"method": "r²SCAN", "program": "our DFT code", "energy_above_hull_meV_per_atom": 32, "magnetic_order": "none"}, "notes_on_the_results": {"notes": ["Aligned by the mean electrostatic potential, HSE06's valence-band top lies 1.06 eV below r²SCAN's, and its conduction-band bottom 0.37 eV above r²SCAN's, whose gap is 5.95 eV with the supercell's settings. Unless it is said below, a deep level stays put while those edges move, so its depth changes by that edge's shift.", "The formation energies and levels are from single points in our DFT code with r²SCAN, at the same k-point, on the structures that VASP relaxed: the perfect cell's and the defect's at charges of +1, 0 and −1. The elements' energies are our DFT code's too, as the chemical potentials are. The structures, the spins, the orbitals that decide which states count and the relaxation that follows a capture are VASP's. So are r²SCAN's own gap and band edges above, and the energy by which the perfect crystal traps a carrier, which therefore compares only roughly with the energies here.", "The level (+1/−1) takes more than one electron at once (negative U), and there the charge 0 lies 0.20 eV higher.", "At a charge of +1, it has 7 F at 2.06 to 2.30 Å, where Ca had 7 F at 2.20 to 2.53 Å. At a charge of −1, it has 4 F at 2.31 to 2.42 Å, where Ca had 7 F at 2.20 to 2.53 Å (of which 3 F are now 3.00 to 3.15 Å away), and one F atom has moved 1.1 Å away from the defect's site.", "These energies put the crystal 32 meV per atom above its competing phases of other formulas, so it is taken as level with them, which narrows the chemical potentials' range or fixes them.", "At a charge of −1 the defect can capture a hole from the valence-band top, which frees 5.55 eV. The atoms then move, by 8.7 amu^½ Å in mass-weighted distance, and give 1.94 eV to phonons, so the emission peaks at 3.61 eV. Of that relaxation, 0.62 eV is the correction for the cell's size, mostly for the ions' polarisation beyond it. The motion and its forces are only those within the cell. By the forces that set off that motion, the phonons' mean energy is 38 meV, and so the Huang–Rhys factor is 51. That makes the band 0.64 eV wide at half its height in the cold, and 0.81 eV at 300 K. The two states' parabolas cross 1.7 eV up, which is the classical barrier to capture without light. Any error in HSE06's gap passes into these energies. This capture is at the level (0/−1), 5.55 eV above the valence-band top and 1.82 eV below the conduction-band bottom. That isn't among the levels above, since the state at a charge of 0 misses being stable by 0.20 eV where it comes nearest. In that state, with one unpaired electron and 57% of the atoms' spin on one In, it has 7 F at 2.19 to 2.55 Å, where Ca had 7 F at 2.20 to 2.53 Å. Stiff modes rule the phonons' mean energy, so the Huang–Rhys factor is a lower bound. The hole is taken from its band's edge, though by this method it first traps itself in this crystal, by 1.83 eV, which would lower the zero-phonon line by as much. In our tests in GaN, this method's emission peaks were 0.15 to 0.9 eV too low.", "F₂ is taken as no richer than at 1000 K and 1 bar, and all else is at 0 K. With the Fermi level less than 5.02 eV above the valence-band top, or less than 0.89 eV below the conduction-band bottom, its energy is below zero, so it would form until it had pushed the Fermi level back.", "Only the nearest neighbours are listed, so longer bonds may be left out. HSE06 often makes so wide a gap too narrow, by a few tenths of an eV or, in the widest, by over 2 eV, so levels may lie further from one edge or both than is given, and one just inside the true gap may be missed. The edges' error also passes into the formation energies of charged states, and of those with a shallow or localised carrier.", "Another form of this crystal is 1 meV per atom lower, so this one may be unstable to a distortion that this supercell can't hold."]}, "run_times": {"this_property": ["Our DFT code, r²SCAN single point (14 atoms, 48 k-points): 11 s on 4 vCPUs (Intel Xeon).", "Our DFT code, HSE06 single point with band energies (14 atoms, 30 k-points, bands at 2 k-points): 34 s on 16 vCPUs (AMD EPYC).", "Our DFT code, r²SCAN single point with band energies (14 atoms, 98 k-points, bands at 4 k-points): 17 s on 4 vCPUs (Intel Xeon).", "Our DFT code, r²SCAN DFPT Γ-point phonons, permittivity and Born charges with their ground state (14 atoms, 48 k-points, further k-points of its own for the field's response): 26 s on 16 vCPUs (AMD EPYC).", "pydefect, finite-size charge corrections, 12 runs: 2 s each on 4 vCPUs (Intel Xeon), summing to 24 s.", "Our DFT code, r²SCAN single point, 4 runs (70 atoms, 1 k-point): from 17 s to 1.7 min (spin-polarised) on 4 vCPUs (Intel Xeon), summing to 2.8 min.", "Its runs, timed or not, include those on the perfect crystal, and any on an element, but not those behind its hull of competing phases."]}}